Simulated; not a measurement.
{"formula": "Ni5PdTe12", "space_group": "C2/m", "property": "electric field gradients and quadrupole couplings", "method": {"name": "r²SCAN+rVV10", "program": "our DFT code", "known_error": "In our tests on 74 crystals, 83 quadrupole couplings of various elements lay typically 10% from the measured ones, and within 25% four times in five, though small ones can be far off."}, "notes": ["The gradients are for atoms at rest. Vzz is the tensor's principal value of largest size. A coupling is the size of eQVzz/h, for the isotope's tabulated quadrupole moment Q (Stone, IAEA, INDC(NDS)-0833, 2021). A site's number counts its element's sites in the structure's order.", "Spin–orbit coupling is left out, which can move the gradients at and beside Te. In our tests it moved some heavy elements' by next to nothing, and Bi's in Bi₂Se₃ by over half.", "The gradient at Pd is what is left of large parts that cancel. In our repeats of gradients over 0.3 × 10²¹ V/m² that passed our other checks, our DFT code's and VASP's sizes differed by over a quarter at 3 of 36 sites of Pd and 12 of 55 of Pt.", "At Pd, Te1, Te2, Te3 and Te4, a coarser mesh of k-points may change the gradient by up to a quarter, or by 0.04 × 10²¹ V/m² where it is small."], "caution": "Some of these results are doubtful; see the notes after them.", "structure": {"cell": {"a": 6.66, "b": 11.55, "c": 11.295, "beta": 101.09}, "sites": [["Ni", "2a", 0, 0, 0], ["Ni", "4g", 0, 0.3329, 0], ["Ni", "4h", 0, 0.1669, 0.5], ["Pd", "2d", 0, 0.5, 0.5], ["Te", "4i", 0.1122, 0, 0.379], ["Te", "4i", 0.2954, 0, 0.8832], ["Te", "8j", 0.1342, 0.326, 0.3786], ["Te", "8j", 0.2054, 0.1665, 0.1187]], "relaxed_in": "r²SCAN+rVV10", "starting_structure": "a calculated one from the Alexandria database"}, "values": {"sites": {"Ni1": {"Vzz_1e21_V_per_m2": 0.87, "asymmetry": 0.28, "Vzz_axis": "along c", "isotope": "61Ni", "quadrupole_coupling_size_MHz": 3.4, "highest_NQR_line_MHz": 1.72}, "Ni2": {"Vzz_1e21_V_per_m2": 0.81, "asymmetry": 0.27, "Vzz_axis": "at 59° to its shortest bond (to Te)", "isotope": "61Ni", "quadrupole_coupling_size_MHz": 3.19, "highest_NQR_line_MHz": 1.61}, "Ni3": {"Vzz_1e21_V_per_m2": 1.47, "asymmetry": 0.05, "Vzz_axis": "at 58° to its shortest bond (to Te)", "isotope": "61Ni", "quadrupole_coupling_size_MHz": 5.77, "highest_NQR_line_MHz": 2.89}, "Pd": {"Vzz_1e21_V_per_m2": 1.97, "asymmetry": 0.1, "isotope": "105Pd", "quadrupole_coupling_size_MHz": 31.4, "highest_NQR_line_MHz": 9.39}, "Te1": {"Vzz_1e21_V_per_m2": 7.79, "asymmetry": 0.5}, "Te2": {"Vzz_1e21_V_per_m2": 8.77, "asymmetry": 0.03}, "Te3": {"Vzz_1e21_V_per_m2": 7.8, "asymmetry": 0.61}, "Te4": {"Vzz_1e21_V_per_m2": 9.48, "asymmetry": 0.07}}}, "ground_state": {"method": "r²SCAN+rVV10", "program": "our DFT code", "energy_above_hull_meV_per_atom": 13, "magnetic_order": "none"}, "notes_on_the_results": {"notes": ["At Ni1, a coarser mesh of k-points changes the gradient by 5%.", "At Ni3, a coarser mesh of k-points changes the gradient by 9%.", "By Löwdin's projections, Ni1's d orbitals hold 8.83 electrons, and dxy + dx²−y² − (dxz + dyz)/2 − dz² is −0.02, with z along the axis of Vzz; Ni2's d orbitals hold 8.83 electrons, and dxy + dx²−y² − (dxz + dyz)/2 − dz² is −0.03, with z along the axis of Vzz; Ni3's d orbitals hold 8.82 electrons, and dxy + dx²−y² − (dxz + dyz)/2 − dz² is 0.00, with z along the axis of Vzz. These counts move charge from anions to cations, so they compare only between sites with like neighbours, and to about 0.03 electron. A positive imbalance makes Vzz more positive, but uneven p orbitals, which aren't counted, often outweigh it.", "The gradient at Ni1, Ni2 and Ni3 is less sure than the known error says. In our repeats of gradients over 0.3 × 10²¹ V/m² that passed our other checks, our DFT code's and VASP's sizes differed by over a quarter at 17 of 48 sites of Ni and 12 of 44 of Ir, against 4% of all others."]}, "run_times": {"this_property": ["Our DFT code, r²SCAN+rVV10 single point with electric field gradients, 2 runs (18 atoms): 56 s (245 k-points) and 1.7 min (480 k-points) on 16 vCPUs (Intel Xeon).", "Our DFT code, r²SCAN+rVV10 single point (18 atoms, 245 k-points): 2.0 min on 16 vCPUs (Intel Xeon).", "Together these used 74 vCPU-minutes."]}}